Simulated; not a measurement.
{"series": "Hf(CH3NCH2)(N(CH3)2)2(Cp)* → Hf(N(CH3)2)2(Cp)* + CH3NCH2* (Cp is cyclopentadienyl, C5H5), on the clean faces of conductors", "what_changes": "the face", "about": "These values are gathered from the members' own records, and the series may have further members that aren't given here. A pair of members is compared in the methods that have both. The methods disagree on it if two put it in opposite orders, each by more than any stated margin, and it's otherwise too close to tell if one is within that margin. Signs are counted likewise. A percentage is null where the mean size is within the margin. Agreement between methods doesn't show that they're right.", "quantities": [{"quantity": "the reaction's energy, in eV", "methods_and_checks": ["Plane-wave PAW DFT. rev-vdW-DF2 made the structures and vibrations, from starts that learned potentials proposed, and r²SCAN+rVV10, optB88-vdW and RPBE are single points on those structures. optB88-vdW is close kin to rev-vdW-DF2, so their agreement shows little, and RPBE has no dispersion, so it binds large fragments too weakly. A star marks what is adsorbed. Each fragment is alone in its cell on a clean face, where a film that grows is crowded and rough. Energies are electronic, with no zero-point energy unless they say so. Against 9 binding energies of H, O and small molecules on Ru, Rh and Ir, derived from measurements, the mean absolute error was 0.33 eV (29% of the mean size) in rev-vdW-DF2, 0.49 (43%) in r²SCAN+rVV10, 0.33 (29%) in optB88-vdW and 0.29 (25%) in RPBE. In rev-vdW-DF2, all of them were too strong. RPBE's error is mostly that of NH₃ and two alkanes, which it binds too weakly or not at all. In rev-vdW-DF2, 7 differences between them of over 0.2 eV (0.61 on average) were 25% off, and 100% had the right sign. So rev-vdW-DF2 missed our pass mark (0.2 eV and 25%, with differences under 50% off and 85% right in sign). Trends between faces are barely tested. No measured case had a halogen, a precursor or a large ligand, or was on Mo or a compound. In all 26 whole reactions that were checked against tabulated enthalpies (of metal halides, carbonyls and RuO₄), all four methods put the way from the gaseous precursor to the film too far uphill, by a mean 1.6 to 1.9 eV a molecule (47% to 57% of the mean size). Their spread doesn't show this error, and how it's shared among the steps is unknown."], "members": [{"member": "HfN(100)", "rev-vdW-DF2": 0.05, "r²SCAN+rVV10": -0.01, "optB88-vdW": 0.0, "RPBE": -0.28}, {"member": "HfSi(210)", "rev-vdW-DF2": -0.93, "r²SCAN+rVV10": -0.93, "optB88-vdW": -0.8, "RPBE": -0.74}], "agreement": {"margin": 0.05, "all methods but RPBE": {"on_each_member's_sign": {"agree": 1, "disagree": 0, "too_close_to_tell": 1}, "on_each_pair's_order": {"agree": 1, "disagree": 0}}, "all methods": {"on_each_member's_sign": {"agree": 1, "disagree": 0, "too_close_to_tell": 1}, "on_each_pair's_order": {"agree": 1, "disagree": 0}}, "r²SCAN+rVV10 against rev-vdW-DF2": {"on_each_member's_sign": {"agree": 1, "disagree": 0, "too_close_to_tell": 1}, "on_each_pair's_order": {"agree": 1, "disagree": 0}, "mean_difference": -0.03, "mean_absolute_difference_as_percent_of_the_mean_size": 6.1, "mean_absolute_difference_in_changes_between_members_as_percent_of_their_mean_size": 6.1}, "optB88-vdW against rev-vdW-DF2": {"on_each_member's_sign": {"agree": 1, "disagree": 0, "too_close_to_tell": 1}, "on_each_pair's_order": {"agree": 1, "disagree": 0}, "mean_difference": 0.04, "mean_absolute_difference_as_percent_of_the_mean_size": 18.4, "mean_absolute_difference_in_changes_between_members_as_percent_of_their_mean_size": 18.4}, "RPBE against rev-vdW-DF2": {"on_each_member's_sign": {"agree": 1, "disagree": 0, "too_close_to_tell": 1}, "on_each_pair's_order": {"agree": 1, "disagree": 0}, "mean_difference": -0.07, "mean_absolute_difference_as_percent_of_the_mean_size": 53.1, "mean_absolute_difference_in_changes_between_members_as_percent_of_their_mean_size": 53.1}}}, {"quantity": "the barrier, as the rise from the reactants to the highest of them, the top and the products, in eV", "methods_and_checks": ["Plane-wave PAW DFT. rev-vdW-DF2 made the structures and vibrations, from starts that learned potentials proposed, and r²SCAN+rVV10, optB88-vdW and RPBE are single points on those structures. optB88-vdW is close kin to rev-vdW-DF2, so their agreement shows little, and RPBE has no dispersion, so it binds large fragments too weakly. A star marks what is adsorbed. Each fragment is alone in its cell on a clean face, where a film that grows is crowded and rough. Energies are electronic, with no zero-point energy unless they say so. Against 15 barriers of small molecules on Ru, Rh, Ir and NiAl, derived from measurements (three are those of functionals that match molecular beams, one of them RPBE), the mean absolute error was 0.41 eV (46% of the mean size) in rev-vdW-DF2, 0.50 (55%) in r²SCAN+rVV10, 0.35 (39%) in optB88-vdW and 0.16 (18%) in RPBE. On average rev-vdW-DF2 put the 7 from the gas 0.56 eV (77%) too low, the 5 splittings on the surface 0.29 eV (31%) too low and the 3 recombinations 0.28 eV (22%) too high. In rev-vdW-DF2, 29 differences between them of over 0.2 eV (0.87 on average) were 58% off, and 86% had the right sign. So rev-vdW-DF2 missed our pass mark (0.2 eV and 25%, with differences under 50% off and 85% right in sign). RPBE met it. Trends between faces are barely tested. No measured case had a halogen, a precursor or a large ligand, or was on Mo or a silicide. In all 26 whole reactions that were checked against tabulated enthalpies (of metal halides, carbonyls and RuO₄), all four methods put the way from the gaseous precursor to the film too far uphill, by a mean 1.6 to 1.9 eV a molecule (47% to 57% of the mean size). Their spread doesn't show this error, and how it's shared among the steps is unknown."], "members": [{"member": "HfN(100)", "note": "On the lowest proposed path DFT couldn't converge this step's saddle, so the barrier is only an estimate, which may be too high or too low.", "rev-vdW-DF2": 0.94, "r²SCAN+rVV10": 0.92, "optB88-vdW": 0.89, "RPBE": 1.11}, {"member": "HfSi(210)", "note": "In DFT a rough band between a minimum of the reactants and one of the products showed no saddle above both, so the top is the highest minimum on it.", "rev-vdW-DF2": 0.3, "r²SCAN+rVV10": 0.37, "optB88-vdW": 0.29, "RPBE": 0.11}], "agreement": {"margin": 0.05, "all methods but RPBE": {"on_each_member's_sign": {"agree": 2, "disagree": 0}, "on_each_pair's_order": {"agree": 1, "disagree": 0}}, "all methods": {"on_each_member's_sign": {"agree": 2, "disagree": 0}, "on_each_pair's_order": {"agree": 1, "disagree": 0}}, "r²SCAN+rVV10 against rev-vdW-DF2": {"on_each_member's_sign": {"agree": 2, "disagree": 0}, "on_each_pair's_order": {"agree": 1, "disagree": 0}, "mean_difference": 0.025, "mean_absolute_difference_as_percent_of_the_mean_size": 7.3, "mean_absolute_difference_in_changes_between_members_as_percent_of_their_mean_size": 14.1}, "optB88-vdW against rev-vdW-DF2": {"on_each_member's_sign": {"agree": 2, "disagree": 0}, "on_each_pair's_order": {"agree": 1, "disagree": 0}, "mean_difference": -0.03, "mean_absolute_difference_as_percent_of_the_mean_size": 4.8, "mean_absolute_difference_in_changes_between_members_as_percent_of_their_mean_size": 6.2}, "RPBE against rev-vdW-DF2": {"on_each_member's_sign": {"agree": 2, "disagree": 0}, "on_each_pair's_order": {"agree": 1, "disagree": 0}, "mean_difference": -0.01, "mean_absolute_difference_as_percent_of_the_mean_size": 29.0, "mean_absolute_difference_in_changes_between_members_as_percent_of_their_mean_size": 56.3}}}]}